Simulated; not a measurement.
{"formula": "Na4Ni3Sb2O10", "space_group": "C2/m", "property": "orbital make-up of the electronic states", "method": {"name": "r²SCAN+U (U = 2.4 eV on Ni), with Löwdin's projections of the states", "program": "our DFT code", "known_error": "In our tests on eleven compounds of Cr to Ni, VASP's U, which acts on other orbitals than our DFT code's, gave the d states 1 to 9 points more of the valence edge, in one made the lowest empty state another band's, and moved the d states' centre up by up to 0.4 eV and the anion's p down by up to 0.6 in the five where those were compared, while another choice of orbitals often changes a share by 10 to 60% of itself."}, "notes": ["Our DFT code projects the states on free atoms' orbitals, made orthogonal by Löwdin's method, and our own script averages over energy, so counts and shares are approximate.", "A shell's centre is the mean energy of the middle 80% of its filled states, over all its element's atoms, and its marks are the means around their 10% and 90% points. Its count includes its share of the bonds, so a formally empty shell has one too.", "What a shell has below the lowest energy that is counted, as in the 2s bands of N, O and F, is left out, so its count can be short.", "Energies are from the valence-band top, and states are counted down to −12 eV, or −17 for Sb 5s. A shell may have gaps between its marks, so its centre is a mean and needn't be a level. Weight in a distant band can pull a mark far out, and the centre too.", "The U lowers the filled states of the shell that it acts on and raises the empty ones, so these figures depend on its size.", "The shares of the highest filled and the lowest empty state are means over any states that are degenerate with them. Those within 0.3 eV can differ, since a flatter band nearby can outweigh that state.", "These states are calculated without spin–orbit coupling, which would split Sb 5p.", "The remaining notes are on the crystal's structure and ground state.", "In our tests on oxides of divalent Mn or Ni, the gap in r²SCAN with a U was mostly too narrow, by up to 1.8 eV.", "r²SCAN+U can choose the wrong magnetic order, or give one to a crystal that really has none."], "caution": "Some of these results are doubtful; see the notes after them.", "structure": {"cell": {"a": 5.265, "b": 15.297, "c": 5.646, "beta": 107.07}, "sites": [["Na", "4g", 0, 0.0941, 0], ["Na", "4g", 0, 0.3001, 0], ["Ni", "2c", 0, 0, 0.5], ["Ni", "4h", 0, 0.1998, 0.5], ["Sb", "4h", 0, 0.3969, 0.5], ["O", "4i", 0.2807, 0, 0.3052], ["O", "8j", 0.228, 0.3054, 0.7089], ["O", "8j", 0.2427, 0.1017, 0.6936]], "relaxed_in": "r²SCAN+U (U = 2.4 eV on Ni)", "starting_structure": "a calculated one from the Materials Project"}, "values": {"filled_shells": {"Ni 3d": {"electrons_per_atom": 8.2, "centre_eV": -2.44, "lower_mark_eV": -4.9, "upper_mark_eV": -0.7}, "Sb 5s": {"electrons_per_atom": 0.7, "centre_eV": -8.14, "lower_mark_eV": -8.6, "upper_mark_eV": -6.2}, "Sb 5p": {"electrons_per_atom": 1.1, "centre_eV": -4.99, "lower_mark_eV": -5.8, "upper_mark_eV": -2.7}, "O 2p": {"electrons_per_atom": 5.2, "centre_eV": -2.77, "lower_mark_eV": -5.5, "upper_mark_eV": -0.7}}, "shares_within_0.3_eV_of_the_valence_band_top_percent": {"O 2p": 72, "Ni 3d": 25, "Sb 5p": 1, "the rest": 2}, "shares_within_0.3_eV_of_the_conduction_band_bottom_percent": {"O 2p": 22, "Sb 5s": 16, "Ni 3d": 1, "the rest": 61}, "shares_of_the_highest_filled_state_percent": {"O 2p": 72, "Ni 3d": 25, "Sb 5p": 1, "the rest": 2}, "shares_of_the_lowest_empty_state_percent": {"O 2p": 18, "Sb 5s": 15, "Ni 3d": 1, "the rest": 66}}, "ground_state": {"method": "r²SCAN+U", "program": "our DFT code", "energy_above_hull_meV_per_atom": 18, "magnetic_order": "antiferromagnetic"}, "notes_on_the_results": {"notes": ["The rest of the states lies in shells that aren't named, such as most elements' outer s, or in no orbital, as between the atoms. At the conduction-band bottom it is so large that the named shells are a poor description. Most metals' empty p shells aren't projected on, so their neighbours' counts and shares take in part of that weight."]}, "run_times": {"this_property": ["Our DFT code, r²SCAN+U single point with density of states (38 atoms, 60 k-points, 528-point k-mesh for the density of states, spin-polarised): 9.8 min on 16 vCPUs (Intel Xeon)."]}}